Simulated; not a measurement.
{"step": "Mo((CH3)3CN)2Cl2* → Mo((CH3)3CN)2Cl* + Cl*", "covered_by": "CO*, 16 in the cell, or 9.1 a nm²", "face": "Mo(110)", "about": "Part of a network of reactions for the thermal atomic layer deposition of Mo on itself. The slab was cut from the crystal at rev-vdW-DF2's lattice (a = 3.149 Å), and is 6.7 Å thick, with its lowest 50% of atoms held. In rev-vdW-DF2's tests of this slab with Cl, CO and an adatom, a finer k-mesh than the energies' moved an energy of adsorption by up to 0.03 eV (1.5%), a wider cell (where the site was the same) by 0.02 eV (0.8%), and more held layers by 0.02 eV (0.9%), where the percentages are of those energies' mean size. ", "method": "Plane-wave PAW DFT in our DFT code. rev-vdW-DF2 made the structures and vibrations, from starts that learned potentials proposed, and r²SCAN+rVV10, optB88-vdW and RPBE are single points on those structures. optB88-vdW is close kin to rev-vdW-DF2, so their agreement shows little. RPBE has no dispersion, so it binds large fragments too weakly, to the slab and to each other. A star marks what is adsorbed. Energies are electronic, with no zero-point energy unless they say so. PET-MAD ran with D3 dispersion. The slab is Mo100, with its lowest 50 atoms held, in a cell of 1.75 nm² by 27.5 Å, with a dipole correction. Its k-mesh is 2×2 shifted for structures and 3×3 for energies, which are extrapolated from a Gaussian smearing of 0.2 eV. Each energy had a search for lower electronic states. rev-vdW-DF2's also tested for a magnet, and the other methods have spin only where it found one. In a bond or a structure the slab's atoms are marked (s) and the layer's (l), and z is from the slab's highest atom under the layer alone. Atoms count as bonded within 1.22 times the sum of their covalent radii plus 0.1 Å, and hollows of different stacking aren't told apart. Wavenumbers are with the slab held still, so by the reduced mass the stretch of a bond to one of its atoms is too low, by up to about half where that atom is much the lighter. The layer is held still too, so the stretch of a heavy atom's bond to one of its light atoms can be several times too low. The layer's copies are spectators, and whatever the equation names is added to them. Every structure has that same count, which stay whole on the slab but are arranged anew, and its energy is taken against the layer alone, as its own search arranged it, which needn't be the lowest way. What is added can squeeze the spectators into the rest of a small cell, which can cost more than on a wide face at this coverage. Only a metal atom that is added, bare or in a complex, may bond to spectators, and not if one of its ligands is their like. Any other bond to one counts as another species, and so as another step. Whether such a layer would form, or last at a process's temperature, isn't tested here. Each reactant and product is at its lowest found, in a cell of its own with the whole layer. But Mo((CH3)3CN)2Cl2* was sought by landing the free molecule, so a lower form may lie behind a barrier. A path may pass through such a form, and the values still count from the given one.", "the_layer_alone_in_rev-vdW-DF2": {"copies_by_their_bonds": {"C to 1 Mo": 5, "C to 3 Mo": 4, "C to 2 Mo": 3, "C to 2 Mo; O to 1 Mo": 2, "C to 3 Mo; O to 1 Mo": 1, "C to 4 Mo; O to 2 Mo": 1}}, "search": "The learned potential PET-MAD began 18 scans and 40 guesses with the bonds half made, tried tops in 112 further arrangements of the spectators, and refined the lowest. Another search began from a low pose of Mo((CH3)3CN)2Cl2* that DFT had relaxed. DFT tried only the lowest few paths, and a lower one may exist. Moves between sites, of the spectators too, are taken to be faster than the step.", "known_errors": ["Against 15 barriers of small molecules on Ru, Rh, Ir and NiAl, derived from measurements (three are those of functionals that match molecular beams, one of them RPBE), the mean absolute error was 0.41 eV (46% of the mean size) in rev-vdW-DF2, 0.50 (55%) in r²SCAN+rVV10, 0.35 (39%) in optB88-vdW and 0.16 (18%) in RPBE. On average rev-vdW-DF2 put the 7 from the gas 0.56 eV (77%) too low, the 5 splittings on the surface 0.29 eV (31%) too low and the 3 recombinations 0.28 eV (22%) too high. In rev-vdW-DF2, 29 differences between them of over 0.2 eV (0.87 on average) were 58% off, and 86% had the right sign. So rev-vdW-DF2 missed our pass mark (0.2 eV and 25%, with differences under 50% off and 85% right in sign). RPBE met it. Trends between faces are barely tested. No measured case had a halogen, a precursor or a large ligand, or was on Mo or a silicide.", "In all 26 whole reactions that were checked against tabulated enthalpies (of metal halides, carbonyls and RuO₄), all four methods put the way from the gaseous precursor to the film too far uphill, by a mean 1.6 to 1.9 eV a molecule (47% to 57% of the mean size). Their spread doesn't show this error, and how it's shared among the steps is unknown.", "That check is of clean faces. Among spectators only two values were checked, water's binding among O on Ru and CO's barrier to burning among O on Rh (with 0.44 of a layer, against the measured 0.5), and the mean absolute error was 0.18 eV (20% of the mean size) in rev-vdW-DF2, 0.33 (37%) in r²SCAN+rVV10, 0.18 (21%) in optB88-vdW and 0.27 (30%) in RPBE. These are too few for a pass.", "A lower arrangement may exist. A fragment that is no step's reactant has seldom had such a start.", "Of 161 random states and tops on covered faces, a search twice as long from another seed found one lower by over 0.1 eV for 29 (18%), by 1.12 eV at most, and only a higher one for 25. It found one for 1 of the 2 that had none.", "In 14 random cases with no spin in the narrower cells, VASP's r²SCAN+rVV10 gave the saddles' heights over their two ends within 0.008 eV of this program's on average (1.0% of their mean size), and 0.04 eV at worst."], "outcome": "On the lowest proposed path DFT found no saddle, and its start relaxed straight to the products. The top is no stationary point: DFT relaxed it with its reacting coordinates held where PET-MAD's path was highest, and with springs on any other bond within the adsorbate that was about to part.", "in_rev-vdW-DF2": {"apart": {"Mo((CH3)3CN)2Cl2*": "Mo to 3 Mo; H to 1 Mo; N to 1 Mo (×2); Cl to 3 Mo; Cl to 2 Mo"}, "along_the_path": {"top": {"eV_against_the_top_on_the_structures_mesh": 0.0, "parting_Mo1–Cl31_Å": 3.2, "bonded": "Mo to 3 Mo; N to 1 Mo; Cl to 3 Mo (×2)"}, "after": {"eV_against_the_top_on_the_structures_mesh": -0.12, "parting_Mo1–Cl31_Å": 3.6, "bonded": "Mo to 4 Mo; N to 1 Mo; Cl to 3 Mo (×2); Mo to a spectator's C"}}, "at_the_top": {"bonds_to_the_slab_Å": {"Mo1–Mo(s)": [2.59, 2.89, 2.92], "N15–Mo(s)": [2.02], "Cl30–Mo(s)": [2.65, 2.7, 2.85], "Cl31–Mo(s)": [2.43, 2.53, 2.54]}, "own_bonds_Å": {"C2–C6": 1.52, "C6–C7": 1.55, "C6–C11": 1.53, "Mo1–N15": 1.95, "C6–N15": 1.51, "C16–C20": 1.54, "C20–C21": 1.53, "C20–C25": 1.54, "Mo1–N29": 1.76, "C20–N29": 1.45, "Mo1–Cl30": 2.56}, "bader_charge_e": -0.67, "bader_charges_e": {"Mo1": 1.4, "C2": 0.03, "C6": 0.31, "C7": 0.01, "C11": 0.02, "N15": -1.09, "C16": 0.03, "C20": 0.36, "C21": 0.03, "C25": 0.03, "N29": -0.95, "Cl30": -0.54, "Cl31": -0.54}, "work_function_eV": {"the_layer_alone": 6.41, "with_it": 5.51}, "wavenumbers_cm-1": "55 61 80 94 108 120 126 138 147 152 158 181 187 200 211 214 214 219 229 240 251 268 278 295 305 310 335 360 365 388 407 478 495 508 528 568 589 780 787 870 897 903 905 915 935 943 997 1004 1006 1013 1076 1124 1157 1177 1181 1185 1219 1336 1338 1344 1347 1370 1376 1408 1411 1419 1425 1431 1432 1434 1442 1443 1450 1460 1465 2941 2944 2946 2965 2971 2973 3004 3012 3020 3028 3036 3039 3056 3058 3065 3069 3080 3127", "to_the_nearest_spectators_Å": ["H13–O(l) 2.20", "H26–O(l) 2.33", "H22–O(l) 2.74"], "structure_Å": "Mo1 0.00 0.00 2.11; C2 -1.89 -3.77 3.13; H3 -2.71 -3.56 2.43; H4 -1.23 -4.54 2.71; H5 -2.35 -4.19 4.04; C6 -1.16 -2.48 3.45; C7 -2.12 -1.58 4.25; H8 -2.22 -2.00 5.26; H9 -1.73 -0.55 4.36; H10 -3.13 -1.53 3.82; C11 0.06 -2.74 4.35; H12 0.46 -1.80 4.71; H13 0.85 -3.29 3.83; H14 -0.26 -3.34 5.21; N15 -0.73 -1.80 2.17; C16 0.38 1.26 5.68; H17 -0.32 1.98 5.22; H18 0.78 1.70 6.60; H19 -0.16 0.34 5.93; C20 1.56 0.96 4.73; C21 2.31 2.26 4.42; H22 3.15 2.09 3.73; H23 1.64 3.02 3.98; H24 2.72 2.67 5.35; C25 2.51 -0.07 5.37; H26 3.29 -0.37 4.67; H27 2.99 0.40 6.24; H28 1.97 -0.96 5.71; N29 0.97 0.41 3.52; Cl30 -1.11 2.30 1.95; Cl31 -3.16 -0.17 1.65; Mo(s) -1.63 0.57 -0.24; Mo(s) -0.68 -2.02 0.16; Mo(s) 1.00 0.50 -0.22; Mo(s) -2.46 3.23 -0.20; Mo(s) 0.34 3.21 -0.08; Mo(s) -4.40 0.73 -0.24; Mo(s) -3.38 -1.90 -0.18; O(l) 1.11 -5.22 2.82; O(l) 4.67 0.26 2.90; O(l) 4.07 4.41 2.59"}}, "notes": ["On the clean face, the Mo–Cl distance is already 3.14 Å in the minimum before the saddle, which is past what counts as a bond. ", "Where a top lies below the reactants or the products, the barrier is only the rise to the higher of those.", "In RPBE the reactant lies above the free molecule at this structure, so barriers and rates from that state mean little there."], "doubts": ["The barrier to getting through the layer from the gas has no estimate here, and may be what limits this step.", "Some of these results are doubtful; see the notes after them."], "notes_on_the_results": {"doubts": ["Mo((CH3)3CN)2Cl2*, with the layer, moves an atom of the slab by about 1.03 Å, so it doesn't simply lie on the face as that was cut.", "On PET-MAD 12 of 56 starts of Mo((CH3)3CN)2Cl2* broke up, so it may split where it reaches the slab, as most of those starts put it in a ready hole in the layer. Its state is only the lowest that stayed whole.", "In Mo((CH3)3CN)2Cl2* one Mo–Cl bond is 2.98 Å, against another's 2.42, so that ligand has nearly left.", "In rev-vdW-DF2 1 of 5 starts of Mo((CH3)3CN)2Cl2* on the clean face didn't stay as they were. The lowest of those became Mo((CH3)3CN)2Cl* + Cl*, 0.01 eV below the given state, which may be short-lived.", "On PET-MAD 58 of 112 starts of Mo((CH3)3CN)2Cl2* on the clean face broke up, so it may split as it lands. Its state is only the lowest that stayed whole.", "Another path has a saddle in rev-vdW-DF2, at +1.14 eV from this top."]}, "run_times": ["a search for a fragment's layers with the learned potential PET-MAD (166 atoms): 9,360 s on 16 vCPUs (AMD EPYC).", "anneals by molecular dynamics, and relaxations with a learned potential, and not DFT (132 atoms): 78 s on one shared H100.", "relaxations with a learned potential, and not DFT (132 atoms): 2 s on one shared H100.", "rev-vdW-DF2 relaxation of a slab in our DFT code, 4 runs (132 atoms): 332 to 587 s each on 16 vCPUs (AMD EPYC, Intel Xeon).", "rev-vdW-DF2 single point on a slab in our DFT code, with a search for lower electronic states, 2 runs (132 atoms): 164 to 453 s each on 16 vCPUs (AMD EPYC, Intel Xeon).", "a search for a fragment's poses with the learned potential PET-MAD (131 atoms): 2,173 s on 16 vCPUs (AMD EPYC).", "a search for a step's saddles with the learned potential PET-MAD, 3 runs (131 to 163 atoms): 1,099 to 5,037 s each on 16 vCPUs (AMD EPYC, Intel Xeon).", "a search for a fragment's poses among spectators with the learned potential PET-MAD (163 atoms): 2,240 s on 16 vCPUs (AMD EPYC).", "rev-vdW-DF2 search for a saddle and its ends in our DFT code, with the learned potential PET-MAD choosing the steps, 2 runs (163 atoms): 2,359 to 3,267 s each on 16 vCPUs (AMD EPYC, Intel Xeon).", "a run of our DFT code that needed more memory, 2 runs (132 to 163 atoms): 203 to 521 s each on 16 vCPUs (AMD EPYC, Intel Xeon).", "rev-vdW-DF2 single point on a slab in our DFT code, with a search for lower electronic states, 2 runs (132 to 163 atoms): 439 to 1,333 s each on 32 vCPUs (AMD EPYC, Intel Xeon).", "r²SCAN+rVV10 single point on a slab in our DFT code, with a search for lower electronic states, 2 runs (132 to 163 atoms): 353 to 538 s each on 16 vCPUs (AMD EPYC, Intel Xeon).", "optB88-vdW single point on a slab in our DFT code, with a search for lower electronic states, 2 runs (132 to 163 atoms): 203 to 229 s each on 16 vCPUs (Intel Xeon).", "RPBE single point on a slab in our DFT code, with a search for lower electronic states, 2 runs (132 to 163 atoms): 210 to 350 s each on 16 vCPUs (Intel Xeon).", "rev-vdW-DF2 force constants of an adsorbate by finite differences in our DFT code, 6 runs (163 atoms): 1,207 to 2,925 s each on 16 vCPUs (AMD EPYC, Intel Xeon)."]}